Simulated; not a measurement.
{"material": "Fm-3m ThSe(100) on P-6m2 WC(10-10)", "family": "joints between two conductors", "design": {"substrate": "WC", "film": "ThSe", "fit": 1}, "method": "One abrupt interface between two stoichiometric slabs in vacuum, at 0 K, with the film strained to the substrate. Indices are on the axes of each space group's standard setting. Each crystal was relaxed beforehand in r²SCAN+rVV10 in VASP. The learned potential PET-MAD ranked its faces and endings, and with D3 chose the arrangement, and but for magnetic metals and some other magnets set the film's thinning and inner displacements and each slab's far face, which DFT holds as they are. r²SCAN+rVV10 in our DFT code (PAW, 480 eV, dipole correction) relaxed up to 6 Å on each side of the interface, and the same atoms of each slab alone, for up to three pairs of endings. The values are those of the pair with the highest work of separation less the cost of its two cuts, which is the potential's less what the bare slabs gain in DFT.", "check_against_measurements": {"summary": "The works were compared with published values for 30 pairs. The 6 pairs of solid elements, whose values rest on estimated surface energies, were 0.27 J/m² off (root mean square), but the 24 of a metal on a carbide, nitride or boride, mostly measured as liquid drops and then raised by 28% (the median by which the solid metals' calculated surface energies exceed their liquids' measured surface tensions), were 1.3 J/m² too high on average, and their differences hardly beat predicting none (1.15 against 1.26 J/m²). The work functions of 41 faces, nearly all of elements, were 0.31 eV off, and 0.11 eV too low on average. Works between other compounds, and the distance, are unchecked. About a fifth of the library was added after this comparison: most of its magnets, ordered alloys and semimetals, every crystal of over 24 atoms, and those with Pr, Nd or a noble gas.", "properties": {"work of separation": {"bar": "missed, with an error in a change of 1.18 J/m², against a bar of 0.45 and 1.44 for predicting no change", "least_change_taken_as_resolved": "1.45 J/m²"}, "contact potential": {"bar": "missed, with an error in a change of 0.41 eV, against a bar of 0.30 and 0.82 for predicting no change", "least_change_taken_as_resolved": "0.45 eV"}}}, "warnings": ["Nothing tests how far the two crystals would react in time, or whether this interface could be grown. Other faces, endings or oxygen contents can give very different values."], "caution": "Some of these results are doubtful; see the notes after them.", "substrate": {"formula": "WC", "space_group": "P-6m2", "lattice_lengths_A": [2.905, 2.905, 2.833], "face": "(10-10)", "cells_in_the_ending": 1, "outer_planes_before_relaxing": "C, W at 0.8 Å, C at 2.5 Å", "on_the_relaxed_bare_face": "each element's outermost atom lies at a depth of 0.0 Å for C and 0.6 Å for W", "bare_work_function_eV": 5.49}, "film": {"formula": "ThSe", "space_group": "Fm-3m", "lattice_lengths_A": [5.926, 5.926, 5.926], "face": "(100)", "cells_in_the_ending": 1, "outer_planes_before_relaxing": "ThSe, ThSe at 3.0 Å", "on_the_relaxed_bare_face": "each element's outermost atom lies at a depth of 0.0 Å for Se and 0.7 Å for Th", "note": "The lattice lengths are the unstrained crystal's, and the bare levels the strained film's.", "bare_work_function_eV": 2.87}, "fit": "1 cell of ThSe(100) on 2 of WC(10-10), with [01-1] along [1-213], in 16.5 Å² and 28 atoms; the film is strained by −2.0% and −4.4% in the plane and +1.4% along its normal", "values": {"work_of_separation_J_per_m2": 3.82, "shortest_distance_across_A": 2.7, "contact_potential_eV": -2.62}, "standard_errors": {}, "definitions": {"work_of_separation_J_per_m2": "The energy to part the interface into two relaxed slabs, with the film still strained.", "shortest_distance_across_A": "The shortest distance between an atom of the substrate and one of the film.", "contact_potential_eV": "The film's work function less the substrate's, on the bare faces that join."}, "search": ["the learned potential PET-MAD, with D3's dispersion, relaxed 32 placings, and has a work of separation of 3.25 J/m² for this one", "WC ends, before relaxing and in one cell of its face, in C, W at 0.8 Å, C at 2.5 Å", "ThSe ends, before relaxing and in one cell of its face, in ThSe, ThSe at 3.0 Å"], "other_endings": [], "bonding": "shortest distance across 2.70 Å (Th–C, the film's atom first); contacts within 1.17 times their covalent radii and 0.7 Å of both atoms' shortest: Th–C 24.3 per nm² at 2.70–2.74 Å, Th–W 6.1 per nm² at 2.77 Å", "structure": {"cell_A": [[2.833, 2.905, 0.0], [-2.833, 2.905, 0.0], [0.0, 0.0, 38.4]], "symbols": "W C W C W C W C W C W C W C W C W C W C Th Se Th Se Th Se Th Se", "substrate_atoms": 20, "positions_from_the_learned_potential_A": [[2.83, 2.9, 7.45], [1.41, 1.45, 8.18], [-0.0, 1.45, 9.88], [-1.42, 2.9, 10.74], [-0.0, 0.0, 12.41], [1.42, 1.45, 13.25], [0.0, 1.45, 14.94], [-1.44, 2.9, 15.77], [-2.83, 2.9, 17.56], [-1.41, 4.36, 18.33], [-0.0, 2.9, 7.45], [1.41, 4.36, 8.18], [-0.0, 4.36, 9.88], [1.41, 2.9, 10.74], [0.0, 2.9, 12.41], [-1.42, 1.45, 13.25], [0.0, 4.36, 14.94], [1.44, 2.9, 15.76], [0.0, 2.9, 17.37], [-1.41, 1.45, 18.33], [2.51, 3.23, 30.2], [-0.33, 3.23, 30.95], [-0.31, 3.25, 27.79], [-0.32, 0.34, 27.26], [-0.33, 0.35, 24.33], [-0.33, 3.25, 24.59], [0.0, 2.9, 20.17], [-0.0, 5.81, 21.44]], "relaxed_positions_A": [[2.83, 2.9, 7.45], [1.41, 1.45, 8.18], [-0.0, 1.45, 9.88], [-1.42, 2.9, 10.74], [0.0, 0.0, 12.41], [1.42, 1.45, 13.25], [0.0, 1.44, 14.93], [-1.43, 2.9, 15.77], [-2.82, 2.89, 17.53], [-1.41, 4.34, 18.31], [-0.0, 2.9, 7.45], [1.41, 4.36, 8.18], [-0.0, 4.36, 9.88], [1.41, 2.9, 10.74], [0.0, 2.9, 12.41], [-1.42, 1.45, 13.25], [0.0, 4.36, 14.93], [1.44, 2.9, 15.77], [0.01, 2.9, 17.36], [-1.4, 1.44, 18.33], [1.47, 4.26, 29.81], [-1.37, 4.26, 30.56], [-1.36, 4.28, 27.4], [-1.36, 1.37, 26.87], [-1.37, 1.39, 23.75], [-1.37, 4.29, 24.42], [0.03, 2.87, 20.12], [0.04, 5.76, 21.48]], "largest_force_eV_per_A": 0.017}, "notes_on_the_results": {"warnings": ["The joined cell has rearranged, moving an atom of Th in ThSe by 2.2 Å, and another search could end elsewhere.", "In the joined cell, through much of the slab of ThSe, some distances between neighbours have changed by about 0.3 Å beyond any strain, so it may no longer have the structure that is named."]}, "run_times": ["structure search with the learned potential PET-MAD and D3 (28 atoms): 113 s on 16 vCPUs (AMD EPYC).", "r²SCAN+rVV10 relaxation of a slab in our DFT code, 3 runs (8 to 28 atoms): 31 to 171 s each on 16 vCPUs (AMD EPYC, Intel Xeon).", "r²SCAN+rVV10 single point of a slab in our DFT code, 3 runs (8 to 28 atoms): 10 to 60 s each on 16 vCPUs (AMD EPYC)."]}